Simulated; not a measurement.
{"formula": "Zn3InSb3", "space_group": "R-3", "property": "band gap", "method": {"name": "HSE06, without phonons or spin–orbit coupling, but for the values that name the coupling", "program": "dft", "known_error": "In our tests HSE06 closed several narrow gaps, of up to 0.3 eV, and an optical one of 0.75 eV. A zero can also be false where the real crystal has a lower symmetry."}, "values": {"band_gap_eV": 0.0, "band_gap_with_spin_orbit_eV": 0.0}, "structure": {"cell": {"a": 7.374, "c": 22.374}, "sites": [["Zn", "18f", 0.0047, 0.327, 0.4643], ["In", "6c", 0, 0, 0.3356], ["Sb", "18f", 0.0034, 0.3429, 0.5858]], "relaxed_in": "r²SCAN+rVV10", "starting_structure": "a calculated one from the Alexandria database"}, "ground_state": {"method": "r²SCAN+rVV10", "program": "dft", "energy_above_hull_meV_per_atom": 91, "band_gap_eV": 0.0, "band_gap_with_spin_orbit_eV": 0.0, "magnetic_order": "none"}, "notes_on_the_results": {"notes": ["When HSE06 is made self-consistent with spin–orbit coupling, there is still no gap."]}, "run_times": {"this_property": ["HSE06 single point with band energies (14 atoms, 4×4×4 k-mesh, bands at 6 k-points): 39 s on 16 vCPUs (AMD EPYC).", "r²SCAN+SOC single point with band energies (14 atoms, 98 k-points, with a search for the band edges over many further k-points): 26 s on 16 vCPUs (AMD EPYC).", "HSE06+SOC single point with band energies (14 atoms, 4×4×4 k-mesh, bands at 2 k-points): 20 min on 32 vCPUs (Intel Xeon).", "r²SCAN single point (14 atoms, 25 k-points): 12 s on 4 vCPUs (Intel Xeon).", "r²SCAN single point (14 atoms, 320 k-points): 9 s on 16 vCPUs (AMD EPYC).", "r²SCAN single point with band energies (14 atoms, 162 k-points, bands at 138 k-points): 15 s on 16 vCPUs (AMD EPYC).", "Together these used 11 vCPU-hours."]}}